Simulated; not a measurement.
{"formula": "CaFe3Si4O12", "space_group": "C2", "property": "electric field gradients and quadrupole couplings", "method": {"name": "r²SCAN+U (U = 2.5 eV on Fe)", "program": "dft", "known_error": "In our tests on 74 crystals, none a known magnet or with a U, 83 quadrupole couplings lay typically 10% from the measured ones, but small ones can be far off, and in four salts with nearly degenerate d orbitals Fe's Mössbauer splittings were mostly 1.6 to 3 times too large."}, "notes": ["The gradients are for atoms at rest. Vzz is the tensor's principal value of largest size. A coupling is the size of eQVzz/h, for the isotope's tabulated quadrupole moment Q (Stone, IAEA, INDC(NDS)-0833, 2021). A site's number counts its element's sites in the structure's order.", "The gradients are those of the magnetic state, whose order, uneven filling of the orbitals or slight distortion can give a site a gradient or an asymmetry that the structure's symmetry forbids. Where it makes a site's atoms differ, the largest is given. An NQR line leaves out the hyperfine field of that order, which would split it.", "The remaining notes are on the crystal's structure and ground state.", "In our tests on oxides, the gap in r²SCAN with a U missed measured ones by 0.5 eV on average, and was about as often too wide as too narrow.", "r²SCAN+U can choose the wrong magnetic order, or give one to a crystal that really has none."], "caution": "Some of these results are doubtful; see the notes after them.", "structure": {"cell": {"a": 9.795, "b": 9.069, "c": 5.246, "beta": 106.13}, "sites": [["Ca", "2a", 0, 0.0016, 0], ["Fe", "2a", 0, 0.6129, 0], ["Fe", "2b", 0, 0.4415, 0.5], ["Fe", "2b", 0, 0.7994, 0.5], ["Si", "4c", 0.2042, 0.2898, 1.0015], ["Si", "4c", 0.2087, 0.1099, 0.51], ["O", "4c", 0.1185, 0.4378, 0.8825], ["O", "4c", 0.1195, 0.615, 0.4034], ["O", "4c", 0.1249, 0.7958, 0.9086], ["O", "4c", 0.138, 0.954, 0.4193], ["O", "4c", 0.1473, 0.221, 0.2477], ["O", "4c", 0.1507, 0.1669, 0.7597]], "relaxed_in": "r²SCAN+U (U = 2.5 eV on Fe)", "starting_structure": "a calculated one from the Materials Project"}, "values": {"sites": {"Ca": {"Vzz_1e21_V_per_m2": -4.44, "asymmetry": 0.84, "isotope": "43Ca", "quadrupole_coupling_size_MHz": 4.38, "highest_NQR_line_MHz": 0.867}, "Fe1": {"Vzz_1e21_V_per_m2": 20.3, "asymmetry": 0.22}, "Fe2": {"Vzz_1e21_V_per_m2": 11.3, "asymmetry": 0.22}, "Fe3": {"Vzz_1e21_V_per_m2": 19.8, "asymmetry": 0.29}, "Si1": {"Vzz_1e21_V_per_m2": -3.81, "asymmetry": 0.45}, "Si2": {"Vzz_1e21_V_per_m2": -3.75, "asymmetry": 0.32}, "O1": {"Vzz_1e21_V_per_m2": 5.73, "asymmetry": 0.84, "Vzz_axis": "at 15° to its shortest bond (to Si)", "isotope": "17O", "quadrupole_coupling_size_MHz": 3.55, "highest_NQR_line_MHz": 0.963}, "O2": {"Vzz_1e21_V_per_m2": 4.39, "asymmetry": 0.34, "Vzz_axis": "towards a neighbouring Si", "isotope": "17O", "quadrupole_coupling_size_MHz": 2.71, "highest_NQR_line_MHz": 0.797}, "O3": {"Vzz_1e21_V_per_m2": 5.16, "asymmetry": 0.47, "Vzz_axis": "at 13° to its shortest bond (to Si)", "isotope": "17O", "quadrupole_coupling_size_MHz": 3.19, "highest_NQR_line_MHz": 0.921}, "O4": {"Vzz_1e21_V_per_m2": 5.6, "asymmetry": 0.1, "Vzz_axis": "at 13° to its shortest bond (to Si)", "isotope": "17O", "quadrupole_coupling_size_MHz": 3.47, "highest_NQR_line_MHz": 1.04}, "O5": {"Vzz_1e21_V_per_m2": 8.48, "asymmetry": 0.13, "Vzz_axis": "at 21° to its shortest bond (to Si)", "isotope": "17O", "quadrupole_coupling_size_MHz": 5.25, "highest_NQR_line_MHz": 1.57}, "O6": {"Vzz_1e21_V_per_m2": 7.78, "asymmetry": 0.45, "Vzz_axis": "at 19° to its shortest bond (to Si)", "isotope": "17O", "quadrupole_coupling_size_MHz": 4.82, "highest_NQR_line_MHz": 1.39}}}, "ground_state": {"method": "r²SCAN+U", "program": "dft", "energy_above_hull_meV_per_atom": 7, "magnetic_order": "antiferromagnetic"}, "notes_on_the_results": {"notes": ["By Löwdin's projections, O1's p orbital along the axis of Vzz holds 1.66 electrons, and the two across it 1.79 each on average; O5's p orbital along the axis of Vzz holds 1.59 electrons, and the two across it 1.80 each on average; O6's p orbital along the axis of Vzz holds 1.60 electrons, and the two across it 1.80 each on average. These counts move charge from anions to cations, so they compare only between sites with like neighbours, and to about 0.03 electron. In our tests such counts followed large changes of a gradient, but not always those of about 10%.", "Where the asymmetry is near 1, Vzz's sign and axis say little.", "The remaining notes are on the crystal's structure and ground state.", "The electrons with a U may settle in several states, and this is the lowest that a search found in this cell."]}, "run_times": {"this_property": ["r²SCAN+U single point with electric field gradients (40 atoms, 84 k-points, spin-polarised): 2.4 min on 16 vCPUs (AMD EPYC).", "r²SCAN+U single point (40 atoms, 84 k-points, spin-polarised): 2.9 min on 16 vCPUs (AMD EPYC).", "Together these used 85 vCPU-minutes."]}}